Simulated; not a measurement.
{"formula": "RhIr2", "space_group": "P-3m1", "property": "Bader charges", "method": {"name": "r²SCAN, with Bader's analysis of the density", "program": "our DFT code", "known_error": "In our tests on over 100 crystals, our DFT code's and VASP's mean charges of an element differed by 0.01 e in the median, and by about 0.3 e at most, in perchlorates, where our DFT code's match a calculation with all the electrons."}, "notes": ["A Bader charge is not an oxidation state: in a salt it's usually smaller, and in an alloy it also counts how the atoms share the space.", "Our own script averages the atoms' charges, and gives any maximum of the density on a bond between two like atoms of a non-metal or metalloid to those atoms.", "Electrons between the atoms, as in an electride, count as an atom's unless the density has a maximum there.", "The values leave out spin–orbit coupling."], "caution": "The crystal's structure or ground state is in some doubt; see the notes after the results.", "values": {"mean_charges_e": {"Rh": 0.08, "Ir": -0.04}, "mean_basin_volumes_Å3": {"Rh": 13.3, "Ir": 14.4}}, "structure": {"cell": {"a": 2.708, "c": 6.633}, "sites": [["Rh", "1a", 0, 0, 0], ["Ir", "2d", "1/3", "2/3", 0.3338]], "relaxed_in": "r²SCAN", "starting_structure": "a calculated one from the Alexandria database"}, "ground_state": {"method": "r²SCAN", "program": "our DFT code", "energy_above_hull_meV_per_atom": 10, "magnetic_order": "none"}, "notes_on_the_results": {"notes": ["The remaining notes are on the crystal's structure and ground state.", "The crystal lies 10 meV per atom above another structure of this formula, one from Alexandria in space group Immm."]}, "run_times": {"this_property": ["Our DFT code, r²SCAN single point with Bader charges (3 atoms, 4,608 k-points): 14 s on 4 vCPUs (AMD EPYC)."]}}